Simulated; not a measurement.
{"formula": "Tl6PuO12", "space_group": "R-3", "property": "band gap", "method": {"name": "HSE06, without phonons or spin–orbit coupling", "program": "dft", "known_error": "In our tests HSE06 left no gap in two magnets that are measured to have one of about 1 eV or more."}, "notes": ["The calculation keeps the crystal's symmetry, so it could miss a gap that needs orbitals or charges to order, or atoms to pair.", "The remaining notes are on the crystal's structure and ground state.", "A partly filled 5f shell has several states in r²SCAN, and a calculation can end in one that is up to 0.1 eV per atom above the lowest, with another gap and another ranking of the magnetic orders.", "r²SCAN can give a metal moments that are too large, or that the real one lacks, and can choose the wrong order."], "caution": "The crystal's structure or ground state is in some doubt; see the notes after the results.", "structure": {"cell": {"a": 9.925, "c": 9.604}, "sites": [["Tl", "18f", 0.035, 0.25, 0.6455], ["Pu", "3a", 0, 0, 0], ["O", "18f", 0.0174, 0.2221, 0.3965], ["O", "18f", 0.0234, 0.1785, 0.8821]], "relaxed_in": "r²SCAN", "starting_structure": "a calculated one from the Alexandria database"}, "values": {"band_gap_eV": 0.0}, "ground_state": {"method": "r²SCAN", "program": "dft", "energy_above_hull_meV_per_atom": 37, "band_gap_eV": 0.0, "band_gap_with_spin_orbit_eV": 0.0, "magnetic_order": "ferromagnetic", "kind_of_order_is_decided_in_this_method": false}, "notes_on_the_results": {"notes": ["Neither spin has a gap at the Fermi level in HSE06.", "The remaining notes are on the crystal's structure and ground state.", "The ground state's moments on plutonium are the spins alone, without the orbital moments that spin–orbit coupling brings. The real moments on plutonium, and their order, may be quite different, or they may vanish.", "The magnetic order is undecided, since the lowest states are too close to rank with confidence.", "The ground state's Fermi level lies about 1.3 eV above a gap of about 0.5 eV, with 1 electron between them for every 19 atoms. r²SCAN puts the filled 5f levels of plutonium too high and the empty ones too low, which can close a gap, and then makes its magnetic order unreliable. Such salts are usually insulators, so the real crystal may well have a gap.", "Spin–orbit coupling takes the ground state's density of states at the Fermi level from 0.08 to 0.22 per eV per atom."]}, "run_times": {"this_property": ["HSE06 single point with band energies (19 atoms, 4×4×4 k-mesh, bands at 4 k-points, spin-polarised): 5.8 min on 16 vCPUs (Intel Xeon).", "HSE06 single point with band energies, 2 runs (19 atoms, 4×4×4 k-mesh, bands at 4 k-points, spin-polarised): 5.0 to 6.7 min each on 32 vCPUs (Intel Xeon).", "PBEsol+U single point, 5 runs (19 atoms, 3×3×3 k-mesh, spin-polarised): 12 to 33 s each on 4 vCPUs (Intel Xeon), summing to 1.9 min.", "PBEsol+U search for the lowest filling of the orbitals (19 atoms, 3×3×3 k-mesh, spin-polarised, light settings): 5.5 min on 4 vCPUs (Intel Xeon).", "HSE06 single point (19 atoms, 4×4×4 k-mesh, spin-polarised): 3.9 min on 16 vCPUs (Intel Xeon).", "Together these used 9.3 vCPU-hours."]}}